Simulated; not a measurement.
{"formula": "RbAg(SeO4)2", "space_group": "C2/m", "property": "spin–orbit splittings at the band edges", "method": {"name": "r²SCAN with spin–orbit coupling", "program": "dft", "known_error": "In our tests on 11 semiconductors with no atom heavier than tellurium, r²SCAN's split-off energies were typically 5% under the measured ones (in Carrier and Wei, arXiv:cond-mat/0403409), while its gaps are usually too narrow, and its spin splittings have had only one test against measurement (Sakano et al., arXiv:1205.3005)."}, "notes": ["The bands, and so the gap, were made self-consistent with spin–orbit coupling, with no atom moved.", "The crystal has an inversion, which with time reversal keeps every level twofold, so no band's spins are split.", "Coordinates of k are in the reciprocal axes of the conventional cell.", "The remaining notes are on the crystal's structure and ground state.", "In our tests on oxides and fluorides of Cu or Ag that is beyond divalent, the gap in r²SCAN was typically 45 to 65% narrower than HSE06's, which may itself be too wide."], "structure": {"cell": {"a": 10.591, "b": 5.315, "c": 7.467, "beta": 116.18}, "sites": [["Rb", "2a", 0, 0, 0], ["Ag", "2d", 0, 0.5, 0.5], ["Se", "4i", 0.1998, 0, 0.6551], ["O", "4i", 0.1771, 0, 0.4271], ["O", "4i", 0.3595, 0, 0.828], ["O", "8j", 0.1178, 0.2472, 0.7057]], "relaxed_in": "r²SCAN", "starting_structure": "a calculated one from the Alexandria database"}, "values": {"r²SCAN_gap_without_the_coupling_eV": 1.08, "r²SCAN_gap_with_the_coupling_eV": 1.09, "valence_top_at": "zone-boundary point k = (1, 0, −0.5)", "conduction_bottom_at": "near k = (0, 0.5, 0.46)", "valence_spin_splitting_meV": 0, "valence_spin_splitting_coefficient_α_eV_Å": 0, "conduction_spin_splitting_meV": 0, "conduction_spin_splitting_coefficient_α_eV_Å": 0}, "ground_state": {"method": "r²SCAN", "program": "dft", "energy_above_hull_meV_per_atom": 36, "magnetic_order": "none"}, "notes_on_the_results": {"notes": ["Without the coupling, neither edge is a threefold level that lies clear of the other bands, so no split-off energy is given."]}, "run_times": {"this_property": ["r²SCAN+SOC single point with band energies (12 atoms, 60 k-points, with a search for the band edges over many further k-points): 18 s on 16 vCPUs (Intel Xeon)."]}}